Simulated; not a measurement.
{"formula": "Bi4Ta3O14", "space_group": "C2/c", "property": "band gap", "method": {"name": "HSE06, without phonons or spin–orbit coupling", "program": "dft", "known_error": "In our tests HSE06 and r²SCAN disagreed on which magnets are half-metals, as on Co₂MnSi and Co₂FeSi, and we have no test of one spin's gap against measurement."}, "notes": ["HSE06 exaggerates a metal's splitting of the spins, and can make a half-metal of one that really has no such gap, or no moments.", "The calculation keeps the crystal's symmetry, so it could miss a gap that needs orbitals or charges to order, or atoms to pair.", "The remaining notes are on the crystal's structure and ground state.", "Without a U, r²SCAN can turn an insulating oxide or halide with moments into a metal.", "r²SCAN can give a metal moments that are too large, or that the real one lacks, and can choose the wrong order."], "caution": "The crystal's structure or ground state is in some doubt; see the notes after the results.", "values": {"band_gap_eV": 0.0, "gap_of_one_spin_eV": 4.37, "sizes_of_the_largest_moments_within_atomic_spheres_μB": {"O": 0.13}}, "structure": {"cell": {"a": 13.142, "b": 7.599, "c": 12.045, "beta": 101.78}, "sites": [["Bi", "8f", 0.1129, 0.1394, 0.4708], ["Bi", "8f", 0.1194, 0.395, 0.0091], ["Ta", "4e", 0, 0.8493, 0.25], ["Ta", "8f", 0.2469, 0.1142, 0.2414], ["O", "8f", 0.0036, 0.1298, 0.9152], ["O", "8f", 0.0224, 0.3913, 0.4223], ["O", "8f", 0.1103, 0.045, 0.2732], ["O", "8f", 0.1112, 0.3205, 0.78], ["O", "8f", 0.2047, 0.3476, 0.5867], ["O", "8f", 0.2057, 0.3612, 0.216], ["O", "8f", 0.2091, 0.0602, 0.0837]], "relaxed_in": "r²SCAN", "starting_structure": "a calculated one from the Materials Project"}, "ground_state": {"method": "r²SCAN", "program": "dft", "energy_above_hull_meV_per_atom": 69, "band_gap_eV": 0.0, "band_gap_with_spin_orbit_eV": 0.0, "magnetic_order": "ferromagnetic", "kind_of_order_is_decided_in_this_method": false}, "notes_on_the_results": {"notes": ["It is a half-metal in HSE06: the majority spin has a gap of 4.37 eV, with the Fermi level about 0.3 eV above the gap's lower edge.", "In r²SCAN it isn't a half-metal.", "The remaining notes are on the crystal's structure and ground state.", "The magnetic order is undecided, since the lowest states are too close to rank with confidence.", "The ground state's Fermi level lies about 0.3 eV below a gap of about 3.3 eV, with 2 holes between them for every 42 atoms. A functional without exact exchange, or a high symmetry, can spread out a carrier that the real crystal traps."]}, "run_times": {"this_property": ["HSE06 single point with band energies (42 atoms, 30 k-points, bands at 12 k-points, spin-polarised): 27 min on 32 vCPUs (AMD EPYC).", "PBEsol+U single point (42 atoms, 4 k-points, spin-polarised): 22 s on 4 vCPUs (AMD EPYC).", "HSE06 single point (42 atoms, 30 k-points, spin-polarised): 12 min on 32 vCPUs (AMD EPYC).", "Together these used 21 vCPU-hours."]}}